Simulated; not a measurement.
{"formula": "SrSb2F12", "space_group": "P-1", "property": "point defect", "of": {"defect": "Yb on Sr's site"}, "method": {"name": "r²SCAN+rVV10 supercell at one k-point, searched from several starting structures in PBEsol, corrected for its size, and set against HSE06's band edges", "program": "VASP 6.6.1, with our DFT code for the band edges and the permittivity, and pydefect 0.10.1 for the correction", "known_error": "Levels of a 4f shell weren't checked against measurement, but in r²SCAN Eu's lay 1.1 and 2.9 eV nearer the valence band, in two crystals, than an empirical model of spectra puts them; formation energies were 0.5 eV off for Schottky and Frenkel pairs, nearly all in halides, and a like calculation of neutral oxygen vacancies was 0.8 eV off."}, "notes": ["Charges from +2 to −4 were calculated, in a supercell of 60 atoms whose images lie 9.6 Å apart. There, at one mean-value k-point, away from Γ, VASP relaxed 24 defect structures with PBEsol, and then, with r²SCAN+rVV10, the best at each charge that the defect held. A relaxation stops, often at its first step in the second functional, once it is predicted to gain under 4 meV more in the first or 8 meV in the second, and that gain is counted. One that runs out of steps may have up to 50 meV left. The size correction (after Kumagai and Oba) uses a static permittivity of 5.1 to 7.5 by axis.", "Each charge's spin was chosen at a k-point that splits degenerate levels, and in PBEsol unless another came close there, so a higher one may be the true one. An electron that might trap itself beside it wasn't sought. Only the nearest neighbours are listed, so longer bonds may be left out.", "The remaining notes are on the crystal's structure and ground state.", "The gap of a halide in r²SCAN+rVV10 is typically 25 to 35% too narrow, by our tests."], "caution": "Some of these results are doubtful; see the notes after them.", "values": {"stable_charges": null, "transition_levels": null, "formation_energy_with_fermi_level_at_valence_band_top_eV": null, "formation_energy_with_fermi_level_in_mid_gap_eV": null}, "structure": {"cell": {"a": 4.785, "b": 4.815, "c": 8.762, "alpha": 100.92, "beta": 91.37, "gamma": 97.77}, "sites": [["Sr", "1a", 0, 0, 0], ["Sb", "2i", 0.4113, 0.3062, 0.7246], ["F", "2i", 0.1704, 0.9541, 0.717], ["F", "2i", 0.1295, 0.4531, 0.8615], ["F", "2i", 0.2404, 0.4049, 0.555], ["F", "2i", 0.3559, 0.3358, 0.2115], ["F", "2i", 0.3041, 0.8594, 0.3832], ["F", "2i", 0.4425, 0.7946, 0.0872]], "relaxed_in": "r²SCAN+rVV10", "starting_structure": "a guess, made by putting other elements into another crystal's structure, and relaxing or resizing it with learned potentials"}, "ground_state": {"method": "r²SCAN+rVV10", "program": "our DFT code", "energy_above_hull_meV_per_atom": 0, "magnetic_order": "none"}, "notes_on_the_results": {"notes": ["The band edges are HSE06's, by our DFT code, 7.2 eV apart. Aligned by the mean electrostatic potential, HSE06's valence-band top lies 1.13 eV below r²SCAN+rVV10's, and its conduction-band bottom 0.50 eV above r²SCAN+rVV10's, whose gap is 5.61 eV with the supercell's settings. These values leave out spin–orbit coupling, which hardly changes the ground state's gap. Unless it is said below, a deep level stays put while those edges move, so its depth changes by that edge's shift.", "The defect's levels aren't settled, since at a charge of +2, +1 and −3 a run didn't finish or didn't settle, and at a charge of −2 the whole cell rearranged. Started from the same rearrangement, the perfect supercell gains nothing that matters in PBEsol, so the rearrangement is the defect's own, and reaches too far for this cell.", "The study goes on without counting those runs of the defect, so none of the numbers below is settled. That leaves no calculated state at a charge of −2 and −3, though one there may be stable. It may lie far lower, so any formation energy below may be far too high, and any charge beyond those that were calculated is a guess. As the Fermi level rises through the gap, the defect's charge goes from +1 to 0. (+1/0) lies 4.64 eV above the valence-band top and 2.60 eV below the conduction-band bottom.", "At a charge of 0, it has 12 F at 2.40 to 2.96 Å, where Sr had 12 F at 2.61 to 2.89 Å. At a charge of +1, with one unpaired electron and 96% of the atoms' spin on one Yb, it has 12 F at 2.31 to 2.96 Å, where Sr had 12 F at 2.61 to 2.89 Å.", "Formation energy, not settled: 0.31 eV with the Fermi level in mid-gap (−3.31 eV at the valence-band top and 1.33 eV at the conduction-band bottom), under the conditions of growth that favour the defect most, with chemical potentials, counted from the elements at 0 K, of −10.47 eV for Yb and −10.22 eV for Sr, in equilibrium with solid SbF₅ (structure by analogy), solid Sb₇F₂₉ from the Materials Project and solid YbF₃ from the Materials Project. Where the energy is below zero, the defect would form until it had moved the Fermi level.", "At a charge of 0 the defect can capture a hole from the valence-band top, which frees 4.64 eV. Its luminescence isn't settled, since its levels aren't, so these numbers are only for information. The atoms then move, by 2.1 amu^½ Å in mass-weighted distance, and give 0.86 eV to phonons, so the emission peaks at 3.77 eV. Of that relaxation, 0.52 eV is the correction for the cell's size, mostly for the ions' polarisation beyond it. The motion and its forces are only those within the cell. By the forces that set off that motion, the phonons' mean energy is 45 meV, and so the Huang–Rhys factor is 19. That makes the band 0.47 eV wide at half its height in the cold, and 0.56 eV at 300 K. The two states' parabolas cross 4.1 eV up, which is the classical barrier to capture without light. Any error in HSE06's gap passes into these energies.", "At a charge of +2, +1, 0, −2, −3 and −4 at least one starting structure didn't settle, or rearranged the whole cell, and is left out. Where Yb has a partly filled d or f shell, its levels are less sure, since r²SCAN misplaces such a shell. At a charge of +2 a state with two unpaired electrons lay lowest in PBEsol, but had some of its charge in a band. So the one that was kept, with no unpaired electrons, may be an excited state, and that charge more stable than it seems. Spin–orbit coupling is left out, though it is strong in the f shell of Yb.", "These further numbers aren't settled. A state at a charge of −2 isn't counted, since the whole cell rearranged. If it is counted, then by r²SCAN+rVV10's own states, at +2, +1, 0, −1 and −2, (0/−2) lies 0.92 eV below the conduction-band bottom.", "The remaining notes are on the crystal's structure and ground state.", "The crystal's relaxation moved far from the starting structure."]}, "run_times": {"this_property": ["Our DFT code, r²SCAN single point (15 atoms, 48 k-points): 12 s on 4 vCPUs (AMD EPYC).", "Our DFT code, r²SCAN single point (15 atoms, 216 k-points): 10 s on 16 vCPUs (AMD EPYC).", "Our DFT code, r²SCAN single point with band energies (15 atoms, 48 k-points, bands at 175 k-points): 14 s on 16 vCPUs (AMD EPYC).", "Our DFT code, r²SCAN single point with band energies (15 atoms, 48 k-points, bands at 15 k-points): 13 s on 4 vCPUs (AMD EPYC).", "Our DFT code, HSE06 single point with band energies (15 atoms, 32 k-points, bands at 3 k-points): 63 s on 16 vCPUs (AMD EPYC).", "Our DFT code, r²SCAN single point with band energies (15 atoms, 96 k-points, bands at 4 k-points): 14 s on 4 vCPUs (AMD EPYC).", "Our DFT code, r²SCAN DFPT Γ-point phonons, permittivity and Born charges with their ground state (15 atoms, 48 k-points, further k-points of its own for the field's response): 33 s on 16 vCPUs (Intel Xeon).", "pydefect, finite-size charge corrections, 17 runs: 1 to 3 s each on 4 vCPUs, summing to 36 s.", "Its runs, timed or not, include those on the perfect crystal, and any on an element, but not those behind its hull of competing phases."]}}